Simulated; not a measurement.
{"material": "amorphous Si₁O₁.₄₅N₀.₃₆ on 4H-SiC", "family": "amorphous insulators on GaN and silicon carbide", "design": {"channel": "4H-SiC", "host": "Si", "guest": null, "share": 0.3, "nitrogen": 0.2}, "what": "one periodic stack of amorphous Si₁O₁.₄₅N₀.₃₆ and 4H-SiC(0001), with two interfaces", "formula": "C120H24N16O66Si159", "method": "Quenched from the melt with the learned potential PET-MAD, and partly relaxed in r²SCAN with the channel's inner planes held. The barriers use this stack's line-up, HSE06 edges for the channel, and dielectric-dependent PBE0 edges for the vibrating glass. The channel is two mirrored halves, whose backs are capped with hydrogen and face each other across a gap.", "check_against_measurements": {"summary": "Barriers for holes were compared with 18 photoemission values from three groups, mostly of simple oxides on GaN. A change of insulator within one group's values was 0.63 eV off, against 1.03 eV for predicting no change, but among the metal oxides alone it was hardly better than predicting no change. Barriers for electrons failed the same check (1.6 eV off, no better than no change), and oxynitrides, the interface's own dipole and the other properties are unchecked.", "properties": {"barrier for holes": {"bar": "missed, with an error in a change of 0.63 eV, where 0.5 was allowed and predicting no change gives 1.03", "least_change_taken_as_resolved": "0.65 eV"}}, "failed": {"barrier for electrons": "an error in a change of 1.63 eV, against a bar of 0.50 and 1.60 for predicting no change"}}, "known_limit": "Against 12 measured cases on GaN and SiC, ten of this method's conduction edges were within about 0.8 eV, as often high as low. MgO's was about 3 eV too low, and that of an oxide of Al and Ti 1.5 eV too high. So a change in the barrier for electrons between insulators was no better than predicting none.", "caveats": ["By our own rule, a cell is partly crystallised if its cations' strongest Bragg peak is over half a perfect crystal's. Glassy ones have 0.15 to 0.4 of it, and some lie between.", "The hybrid's gaps of these glasses can miss those of real films by about 2 eV either way. Silica's is 9.9 eV against a measured 8.9 (Afanas'ev and Stesmans, 2000), and MgO's barriers on GaN are 2.3 eV for holes and 0.1 for electrons, against a measured 1.2 and 2.8 (Supardan and colleagues, 2019)."], "against_photoemission": "This very pair wasn't compared. In the check's SiO₂ on 4H-SiC, the insulator's conduction edge over the channel's valence edge is 0.13 eV above one group's measured value, and the barrier for holes is 0.88 eV above one group's measured value. Nitrogen moves the valence edge, and this design may miss by another amount.", "quench_ps": 13.8, "partly_crystallised": false, "strongest_bragg_peak_of_the_cations": 0.194, "barriers_ev": {"electrons": 2.392, "holes": 1.864}, "r2scan_gap_at_one_k_point_ev": 1.344, "largest_force_left_ev_angstrom": 0.124, "structure_from_learned_potential": {"lattice_angstrom": [[9.228, 5.328, 0.0], [-9.228, 5.328, 0.0], [0.0, 0.0, 45.625]], "sites_fractional": [["Si", 0.0067, 0.5091, 0.6029], ["Si", 0.165, 0.8355, 0.5986], ["Si", 0.9967, 0.998, 0.5973], ["Si", 0.1641, 0.3246, 0.6027], ["Si", 0.3373, 0.6719, 0.5978], ["Si", 0.3281, 0.1639, 0.6021], ["Si", 0.4888, 0.4963, 0.6002], ["Si", 0.6672, 0.8367, 0.598], ["Si", 0.498, 0.0071, 0.602], ["Si", 0.6598, 0.3405, 0.6005], ["Si", 0.831, 0.6603, 0.6019], ["Si", 0.8339, 0.1659, 0.6048], ["C", 0.1683, 0.6698, 0.5862], ["C", 0.3322, 0.0021, 0.5869], ["C", 0.1657, 0.1645, 0.5864], ["C", 0.3253, 0.4967, 0.5863], ["C", 0.5024, 0.8419, 0.5861], ["C", 0.4914, 0.3312, 0.5864], ["C", 0.6632, 0.663, 0.5881], ["C", 0.8329, 0.0052, 0.5855], ["C", 0.6684, 0.172, 0.5898], ["C", 0.8346, 0.4986, 0.5872], ["C", 0.9944, 0.8288, 0.5861], ["C", 0.0002, 0.3349, 0.591], ["Si", 0.1664, 0.6667, 0.5451], ["Si", 0.3335, 0.0008, 0.5455], ["Si", 0.1674, 0.167, 0.5453], ["Si", 0.3312, 0.4984, 0.5453], ["Si", 0.5006, 0.8358, 0.545], ["Si", 0.498, 0.3326, 0.5454], ["Si", 0.6664, 0.6654, 0.5458], ["Si", 0.8332, 0.0019, 0.5449], ["Si", 0.6677, 0.1676, 0.5466], ["Si", 0.8339, 0.4997, 0.5457], ["Si", 0.9982, 0.8317, 0.545], ["Si", 0.9997, 0.3335, 0.547], ["C", 0.1667, 0.5, 0.5318], ["C", 0.3333, 0.8333, 0.5318], ["C", 0.1667, 1.0, 0.5318], ["C", 0.3333, 0.3333, 0.5318], ["C", 0.5, 0.6667, 0.5318], ["C", 0.5, 0.1667, 0.5318], ["C", 0.6667, 0.5, 0.5318], ["C", 0.8333, 0.8333, 0.5318], ["C", 0.6667, 1.0, 0.5318], ["C", 0.8333, 0.3333, 0.5318], ["C", 0.0, 0.6667, 0.5318], ["C", 0.0, 0.1667, 0.5318], ["Si", 0.1667, 0.5, 0.4903], ["Si", 0.3333, 0.8333, 0.4903], ["Si", 0.1667, 1.0, 0.4903], ["Si", 0.3333, 0.3333, 0.4903], ["Si", 0.5, 0.6667, 0.4903], ["Si", 0.5, 0.1667, 0.4903], ["Si", 0.6667, 0.5, 0.4903], ["Si", 0.8333, 0.8333, 0.4903], ["Si", 0.6667, 1.0, 0.4903], ["Si", 0.8333, 0.3333, 0.4903], ["Si", 0.0, 0.6667, 0.4903], ["Si", 0.0, 0.1667, 0.4903], ["C", 0.1667, 0.6667, 0.4764], ["C", 0.3333, 0.0, 0.4764], ["C", 0.1667, 0.1667, 0.4764], ["C", 0.3333, 0.5, 0.4764], ["C", 0.5, 0.8333, 0.4764], ["C", 0.5, 0.3333, 0.4764], ["C", 0.6667, 0.6667, 0.4764], ["C", 0.8333, 0.0, 0.4764], ["C", 0.6667, 0.1667, 0.4764], ["C", 0.8333, 0.5, 0.4764], ["C", 0.0, 0.8333, 0.4764], ["C", 0.0, 0.3333, 0.4764], ["Si", 0.1667, 0.6667, 0.4351], ["Si", 0.3333, 0.0, 0.4351], ["Si", 0.1667, 0.1667, 0.4351], ["Si", 0.3333, 0.5, 0.4351], ["Si", 0.5, 0.8333, 0.4351], ["Si", 0.5, 0.3333, 0.4351], ["Si", 0.6667, 0.6667, 0.4351], ["Si", 0.8333, 0.0, 0.4351], ["Si", 0.6667, 0.1667, 0.4351], ["Si", 0.8333, 0.5, 0.4351], ["Si", 0.0, 0.8333, 0.4351], ["Si", 0.0, 0.3333, 0.4351], ["C", 1.0, 0.5, 0.4214], ["C", 0.1667, 0.8333, 0.4214], ["C", 0.0, 0.0, 0.4214], ["C", 0.1667, 0.3333, 0.4214], ["C", 0.3333, 0.6667, 0.4214], ["C", 0.3333, 0.1667, 0.4214], ["C", 0.5, 0.5, 0.4214], ["C", 0.6667, 0.8333, 0.4214], ["C", 0.5, 1.0, 0.4214], ["C", 0.6667, 0.3333, 0.4214], ["C", 0.8333, 0.6667, 0.4214], ["C", 0.8333, 0.1667, 0.4214], ["Si", 1.0, 0.5, 0.3799], ["Si", 0.1667, 0.8333, 0.3799], ["Si", 0.0, 0.0, 0.3799], ["Si", 0.1667, 0.3333, 0.3799], ["Si", 0.3333, 0.6667, 0.3799], ["Si", 0.3333, 0.1667, 0.3799], ["Si", 0.5, 0.5, 0.3799], ["Si", 0.6667, 0.8333, 0.3799], ["Si", 0.5, 1.0, 0.3799], ["Si", 0.6667, 0.3333, 0.3799], ["Si", 0.8333, 0.6667, 0.3799], ["Si", 0.8333, 0.1667, 0.3799], ["C", 0.1667, 0.6667, 0.3661], ["C", 0.3333, 0.0, 0.3661], ["C", 0.1667, 0.1667, 0.3661], ["C", 0.3333, 0.5, 0.3661], ["C", 0.5, 0.8333, 0.3661], ["C", 0.5, 0.3333, 0.3661], ["C", 0.6667, 0.6667, 0.3661], ["C", 0.8333, 0.0, 0.3661], ["C", 0.6667, 0.1667, 0.3661], ["C", 0.8333, 0.5, 0.3661], ["C", 0.0, 0.8333, 0.3661], ["C", 0.0, 0.3333, 0.3661], ["H", 0.1667, 0.6667, 0.3426], ["H", 0.3333, 0.0, 0.3426], ["H", 0.1667, 0.1667, 0.3426], ["H", 0.3333, 0.5, 0.3426], ["H", 0.5, 0.8333, 0.3426], ["H", 0.5, 0.3333, 0.3426], ["H", 0.6667, 0.6667, 0.3426], ["H", 0.8333, 0.0, 0.3426], ["H", 0.6667, 0.1667, 0.3426], ["H", 0.8333, 0.5, 0.3426], ["H", 0.0, 0.8333, 0.3426], ["H", 0.0, 0.3333, 0.3426], ["Si", 0.9984, 0.5025, 0.0068], ["Si", 0.1625, 0.8374, 0.9986], ["Si", 0.0004, 0.0007, 0.9996], ["Si", 0.169, 0.3344, 0.0], ["Si", 0.3389, 0.6713, 0.0001], ["Si", 0.3342, 0.1697, 0.9999], ["Si", 0.4962, 0.4956, 0.9979], ["Si", 0.6668, 0.8358, 0.0013], ["Si", 0.5015, 0.0031, 0.0018], ["Si", 0.6692, 0.3371, 0.999], ["Si", 0.8354, 0.6711, 0.9995], ["Si", 0.8312, 0.1724, 0.999], ["C", 0.1687, 0.671, 0.0119], ["C", 0.3312, 0.0007, 0.0127], ["C", 0.1656, 0.1672, 0.014], ["C", 0.3338, 0.5024, 0.0133], ["C", 0.5006, 0.8352, 0.0157], ["C", 0.501, 0.335, 0.0136], ["C", 0.6648, 0.6648, 0.012], ["C", 0.8352, 0.0051, 0.0126], ["C", 0.6669, 0.1694, 0.0145], ["C", 0.8349, 0.5064, 0.0149], ["C", 0.9994, 0.8355, 0.0146], ["C", 0.0018, 0.3359, 0.0133], ["Si", 0.1674, 0.6682, 0.0554], ["Si", 0.3326, 0.0005, 0.0549], ["Si", 0.1665, 0.1665, 0.0551], ["Si", 0.3342, 0.5004, 0.0549], ["Si", 0.5004, 0.8335, 0.056], ["Si", 0.5001, 0.3337, 0.0548], ["Si", 0.6658, 0.6656, 0.0545], ["Si", 0.8336, 0.0011, 0.0548], ["Si", 0.6665, 0.1669, 0.0553], ["Si", 0.8331, 0.5012, 0.056], ["Si", 0.0, 0.834, 0.0554], ["Si", 0.0002, 0.3331, 0.0557], ["C", 0.1667, 0.5, 0.0689], ["C", 0.3333, 0.8333, 0.0689], ["C", 0.1667, 1.0, 0.0689], ["C", 0.3333, 0.3333, 0.0689], ["C", 0.5, 0.6667, 0.0689], ["C", 0.5, 0.1667, 0.0689], ["C", 0.6667, 0.5, 0.0689], ["C", 0.8333, 0.8333, 0.0689], ["C", 0.6667, 1.0, 0.0689], ["C", 0.8333, 0.3333, 0.0689], ["C", 0.0, 0.6667, 0.0689], ["C", 0.0, 0.1667, 0.0689], ["Si", 0.1667, 0.5, 0.1104], ["Si", 0.3333, 0.8333, 0.1104], ["Si", 0.1667, 1.0, 0.1104], ["Si", 0.3333, 0.3333, 0.1104], ["Si", 0.5, 0.6667, 0.1104], ["Si", 0.5, 0.1667, 0.1104], ["Si", 0.6667, 0.5, 0.1104], ["Si", 0.8333, 0.8333, 0.1104], ["Si", 0.6667, 1.0, 0.1104], ["Si", 0.8333, 0.3333, 0.1104], ["Si", 0.0, 0.6667, 0.1104], ["Si", 0.0, 0.1667, 0.1104], ["C", 0.1667, 0.6667, 0.1242], ["C", 0.3333, 0.0, 0.1242], ["C", 0.1667, 0.1667, 0.1242], ["C", 0.3333, 0.5, 0.1242], ["C", 0.5, 0.8333, 0.1242], ["C", 0.5, 0.3333, 0.1242], ["C", 0.6667, 0.6667, 0.1242], ["C", 0.8333, 0.0, 0.1242], ["C", 0.6667, 0.1667, 0.1242], ["C", 0.8333, 0.5, 0.1242], ["C", 0.0, 0.8333, 0.1242], ["C", 0.0, 0.3333, 0.1242], ["Si", 0.1667, 0.6667, 0.1656], ["Si", 0.3333, 0.0, 0.1656], ["Si", 0.1667, 0.1667, 0.1656], ["Si", 0.3333, 0.5, 0.1656], ["Si", 0.5, 0.8333, 0.1656], ["Si", 0.5, 0.3333, 0.1656], ["Si", 0.6667, 0.6667, 0.1656], ["Si", 0.8333, 0.0, 0.1656], ["Si", 0.6667, 0.1667, 0.1656], ["Si", 0.8333, 0.5, 0.1656], ["Si", 0.0, 0.8333, 0.1656], ["Si", 0.0, 0.3333, 0.1656], ["C", 1.0, 0.5, 0.1792], ["C", 0.1667, 0.8333, 0.1792], ["C", 0.0, 0.0, 0.1792], ["C", 0.1667, 0.3333, 0.1792], ["C", 0.3333, 0.6667, 0.1792], ["C", 0.3333, 0.1667, 0.1792], ["C", 0.5, 0.5, 0.1792], ["C", 0.6667, 0.8333, 0.1792], ["C", 0.5, 1.0, 0.1792], ["C", 0.6667, 0.3333, 0.1792], ["C", 0.8333, 0.6667, 0.1792], ["C", 0.8333, 0.1667, 0.1792], ["Si", 1.0, 0.5, 0.2207], ["Si", 0.1667, 0.8333, 0.2207], ["Si", 0.0, 0.0, 0.2207], ["Si", 0.1667, 0.3333, 0.2207], ["Si", 0.3333, 0.6667, 0.2207], ["Si", 0.3333, 0.1667, 0.2207], ["Si", 0.5, 0.5, 0.2207], ["Si", 0.6667, 0.8333, 0.2207], ["Si", 0.5, 1.0, 0.2207], ["Si", 0.6667, 0.3333, 0.2207], ["Si", 0.8333, 0.6667, 0.2207], ["Si", 0.8333, 0.1667, 0.2207], ["C", 0.1667, 0.6667, 0.2346], ["C", 0.3333, 0.0, 0.2346], ["C", 0.1667, 0.1667, 0.2346], ["C", 0.3333, 0.5, 0.2346], ["C", 0.5, 0.8333, 0.2346], ["C", 0.5, 0.3333, 0.2346], ["C", 0.6667, 0.6667, 0.2346], ["C", 0.8333, 0.0, 0.2346], ["C", 0.6667, 0.1667, 0.2346], ["C", 0.8333, 0.5, 0.2346], ["C", 0.0, 0.8333, 0.2346], ["C", 0.0, 0.3333, 0.2346], ["H", 0.1667, 0.6667, 0.258], ["H", 0.3333, 0.0, 0.258], ["H", 0.1667, 0.1667, 0.258], ["H", 0.3333, 0.5, 0.258], ["H", 0.5, 0.8333, 0.258], ["H", 0.5, 0.3333, 0.258], ["H", 0.6667, 0.6667, 0.258], ["H", 0.8333, 0.0, 0.258], ["H", 0.6667, 0.1667, 0.258], ["H", 0.8333, 0.5, 0.258], ["H", 0.0, 0.8333, 0.258], ["H", 0.0, 0.3333, 0.258], ["Si", 0.3191, 0.3184, 0.9493], ["Si", 0.6242, 0.1915, 0.8302], ["N", 0.0921, 0.3308, 0.8041], ["N", 0.8438, 0.8677, 0.679], ["Si", 0.9938, 0.8346, 0.9488], ["Si", 0.7933, 0.2235, 0.7359], ["O", 0.7653, 0.8243, 0.7711], ["N", 0.6936, 0.3201, 0.7324], ["O", 0.7413, 0.0408, 0.8827], ["Si", 0.7482, 0.5032, 0.7269], ["N", 0.684, 0.5713, 0.8024], ["Si", 0.7966, 0.3108, 0.945], ["O", 0.4745, 0.0664, 0.8169], ["N", 0.1712, 0.5778, 0.8852], ["N", 0.7484, 0.8078, 0.8826], ["O", 0.1456, 0.5882, 0.7179], ["O", 0.9885, 0.8317, 0.7909], ["O", 0.3628, 0.699, 0.9643], ["Si", 0.215, 0.2037, 0.6617], ["O", 0.89, 0.3398, 0.8763], ["Si", 0.8009, 0.5131, 0.814], ["O", 0.978, 0.8975, 0.7314], ["O", 0.9925, 0.8899, 0.852], ["O", 0.179, 0.2855, 0.744], ["O", 0.8818, 0.2412, 0.7051], ["N", 0.7094, 0.5498, 0.6924], ["O", 0.9243, 0.6434, 0.8338], ["O", 0.2821, 0.5593, 0.6775], ["O", 0.6789, 0.0488, 0.7404], ["Si", 0.6925, 0.7153, 0.6923], ["O", 0.2934, 0.3216, 0.688], ["O", 0.3624, 0.8302, 0.8537], ["O", 0.0342, 0.5534, 0.6387], ["N", 0.4223, 0.8132, 0.7161], ["Si", 0.0273, 0.8135, 0.8247], ["O", 0.9451, 0.4463, 0.9297], ["N", 0.7015, 0.3636, 0.9641], ["O", 0.3739, 0.3682, 0.8159], ["O", 0.7904, 0.3528, 0.6692], ["Si", 0.7411, 0.1943, 0.8859], ["O", 0.664, 0.804, 0.7191], ["O", 0.5992, 0.766, 0.8271], ["Si", 0.609, 0.9219, 0.7153], ["O", 0.4904, 0.6253, 0.7799], ["O", 0.6495, 0.8392, 0.9657], ["Si", 0.1482, 0.2428, 0.8935], ["O", 0.6083, 0.1617, 0.8649], ["O", 0.9828, 0.9939, 0.6328], ["O", 0.3276, 0.1827, 0.9642], ["O", 0.4347, 0.068, 0.7352], ["Si", 0.3114, 0.6277, 0.7104], ["Si", 0.4087, 0.0851, 0.6613], ["Si", 0.9386, 0.9068, 0.766], ["O", 0.3718, 0.5329, 0.7268], ["O", 0.4909, 0.0345, 0.6376], ["Si", 0.028, 0.4366, 0.8997], ["O", 0.1828, 0.3274, 0.9645], ["O", 0.6986, 0.2045, 0.9187], ["O", 0.1642, 0.291, 0.6386], ["O", 0.1885, 0.8327, 0.7355], ["Si", 0.2359, 0.3849, 0.8284], ["N", 0.6468, 0.359, 0.8269], ["O", 0.4629, 0.4664, 0.9621], ["Si", 0.9403, 0.8997, 0.8848], ["O", 0.7751, 0.2022, 0.8173], ["N", 0.8395, 0.1359, 0.6439], ["Si", 0.0016, 0.901, 0.6955], ["O", 0.5394, 0.8723, 0.9196], ["O", 0.4922, 0.7189, 0.8774], ["O", 0.6673, 0.5713, 0.7456], ["O", 0.653, 0.0296, 0.6855], ["O", 0.4345, 0.3142, 0.7327], ["N", 0.8466, 0.6376, 0.6399], ["Si", 0.3408, 0.9171, 0.7181], ["Si", 0.7388, 0.4738, 0.6602], ["O", 0.0331, 0.0712, 0.8919], ["Si", 0.8354, 0.9658, 0.6498], ["Si", 0.3113, 0.6691, 0.8655], ["Si", 0.3545, 0.8937, 0.8207], ["O", 0.1171, 0.0615, 0.6833], ["O", 0.5524, 0.678, 0.6738], ["Si", 0.6397, 0.8778, 0.8933], ["O", 0.5017, 0.9854, 0.9661], ["N", 0.9181, 0.27, 0.763], ["Si", 0.6532, 0.6528, 0.7741], ["O", 0.507, 0.2141, 0.6852], ["O", 0.1511, 0.8325, 0.6344], ["O", 0.9171, 0.5908, 0.7368], ["O", 0.2909, 0.2873, 0.9144], ["O", 0.1378, 0.8342, 0.9627], ["N", 0.3175, 0.1523, 0.6408], ["O", 0.1983, 0.8834, 0.8231], ["Si", 0.4099, 0.5955, 0.6545], ["O", 0.6863, 0.8518, 0.6333], ["O", 0.6288, 0.3709, 0.6345], ["Si", 0.5464, 0.4429, 0.8245], ["Si", 0.5143, 0.2276, 0.7211], ["Si", 0.0221, 0.6956, 0.6518], ["Si", 0.5092, 0.8469, 0.9536], ["Si", 0.454, 0.7085, 0.8053], ["O", 0.8417, 0.2027, 0.964], ["Si", 0.7875, 0.1963, 0.6745], ["O", 0.9023, 0.4637, 0.7968], ["O", 0.8551, 0.6938, 0.9638], ["O", 0.0076, 0.0727, 0.7758], ["Si", 0.0675, 0.6849, 0.7196], ["O", 0.5638, 0.5283, 0.8559], ["O", 0.3708, 0.6895, 0.6325], ["Si", 0.0603, 0.2403, 0.7695], ["O", 0.4537, 0.492, 0.6356], ["O", 0.9786, 0.8297, 0.9134], ["N", 0.379, 0.7991, 0.7951], ["O", 0.0659, 0.3124, 0.9096], ["Si", 0.3183, 0.3621, 0.7226], ["O", 0.9992, 0.9793, 0.9636], ["O", 0.1964, 0.3068, 0.8601], ["N", 0.031, 0.7505, 0.6877], ["Si", 0.9173, 0.3199, 0.7985], ["O", 0.3217, 0.571, 0.8337], ["O", 0.3185, 0.9536, 0.6842], ["Si", 0.6156, 0.6971, 0.8577]]}, "structure_after_r2scan": {"lattice_angstrom": [[9.228, 5.328, 0.0], [-9.228, 5.328, 0.0], [0.0, 0.0, 45.625]], "sites_fractional": [["Si", 0.0073, 0.506, 0.6026], ["Si", 0.1657, 0.833, 0.5986], ["Si", 0.9971, 0.9952, 0.5975], ["Si", 0.1649, 0.322, 0.6028], ["Si", 0.3381, 0.6692, 0.5981], ["Si", 0.3291, 0.1612, 0.602], ["Si", 0.4901, 0.4942, 0.6], ["Si", 0.6676, 0.8337, 0.5983], ["Si", 0.4984, 0.0038, 0.6017], ["Si", 0.6609, 0.3374, 0.6003], ["Si", 0.8318, 0.6575, 0.6019], ["Si", 0.8344, 0.1625, 0.6047], ["C", 0.1695, 0.6676, 0.5862], ["C", 0.3326, 0.9994, 0.5868], ["C", 0.1659, 0.1621, 0.5864], ["C", 0.3259, 0.4945, 0.5863], ["C", 0.5028, 0.8393, 0.5862], ["C", 0.4924, 0.3292, 0.5864], ["C", 0.6639, 0.661, 0.5879], ["C", 0.8332, 0.0019, 0.5855], ["C", 0.6688, 0.1693, 0.5896], ["C", 0.835, 0.4959, 0.5869], ["C", 0.9955, 0.8272, 0.5861], ["C", 0.0008, 0.3324, 0.591], ["Si", 0.1669, 0.6663, 0.5452], ["Si", 0.3334, 0.0002, 0.5455], ["Si", 0.1675, 0.1665, 0.5454], ["Si", 0.331, 0.4979, 0.5453], ["Si", 0.5007, 0.8354, 0.5451], ["Si", 0.4978, 0.3321, 0.5454], ["Si", 0.6665, 0.665, 0.5458], ["Si", 0.8332, 0.0013, 0.545], ["Si", 0.6679, 0.1672, 0.5466], ["Si", 0.8339, 0.4991, 0.5457], ["Si", 0.9984, 0.8314, 0.5451], ["Si", 0.9999, 0.3331, 0.5469], ["C", 0.1667, 0.5, 0.5318], ["C", 0.3333, 0.8333, 0.5318], ["C", 0.1667, 1.0, 0.5318], ["C", 0.3333, 0.3333, 0.5318], ["C", 0.5, 0.6667, 0.5318], ["C", 0.5, 0.1667, 0.5318], ["C", 0.6667, 0.5, 0.5318], ["C", 0.8333, 0.8333, 0.5318], ["C", 0.6667, 1.0, 0.5318], ["C", 0.8333, 0.3333, 0.5318], ["C", 0.0, 0.6667, 0.5318], ["C", 0.0, 0.1667, 0.5318], ["Si", 0.1667, 0.5, 0.4903], ["Si", 0.3333, 0.8333, 0.4903], ["Si", 0.1667, 1.0, 0.4903], ["Si", 0.3333, 0.3333, 0.4903], ["Si", 0.5, 0.6667, 0.4903], ["Si", 0.5, 0.1667, 0.4903], ["Si", 0.6667, 0.5, 0.4903], ["Si", 0.8333, 0.8333, 0.4903], ["Si", 0.6667, 1.0, 0.4903], ["Si", 0.8333, 0.3333, 0.4903], ["Si", 0.0, 0.6667, 0.4903], ["Si", 0.0, 0.1667, 0.4903], ["C", 0.1667, 0.6667, 0.4764], ["C", 0.3333, 0.0, 0.4764], ["C", 0.1667, 0.1667, 0.4764], ["C", 0.3333, 0.5, 0.4764], ["C", 0.5, 0.8333, 0.4764], ["C", 0.5, 0.3333, 0.4764], ["C", 0.6667, 0.6667, 0.4764], ["C", 0.8333, 0.0, 0.4764], ["C", 0.6667, 0.1667, 0.4764], ["C", 0.8333, 0.5, 0.4764], ["C", 0.0, 0.8333, 0.4764], ["C", 0.0, 0.3333, 0.4764], ["Si", 0.1667, 0.6667, 0.4351], ["Si", 0.3333, 0.0, 0.4351], ["Si", 0.1667, 0.1667, 0.4351], ["Si", 0.3333, 0.5, 0.4351], ["Si", 0.5, 0.8333, 0.4351], ["Si", 0.5, 0.3333, 0.4351], ["Si", 0.6667, 0.6667, 0.4351], ["Si", 0.8333, 0.0, 0.4351], ["Si", 0.6667, 0.1667, 0.4351], ["Si", 0.8333, 0.5, 0.4351], ["Si", 0.0, 0.8333, 0.4351], ["Si", 0.0, 0.3333, 0.4351], ["C", 1.0, 0.5, 0.4214], ["C", 0.1667, 0.8333, 0.4214], ["C", 0.0, 0.0, 0.4214], ["C", 0.1667, 0.3333, 0.4214], ["C", 0.3333, 0.6667, 0.4214], ["C", 0.3333, 0.1667, 0.4214], ["C", 0.5, 0.5, 0.4214], ["C", 0.6667, 0.8333, 0.4214], ["C", 0.5, 1.0, 0.4214], ["C", 0.6667, 0.3333, 0.4214], ["C", 0.8333, 0.6667, 0.4214], ["C", 0.8333, 0.1667, 0.4214], ["Si", 1.0, 0.5, 0.3799], ["Si", 0.1667, 0.8333, 0.3799], ["Si", 0.0, 0.0, 0.3799], ["Si", 0.1667, 0.3333, 0.3799], ["Si", 0.3333, 0.6667, 0.3799], ["Si", 0.3333, 0.1667, 0.3799], ["Si", 0.5, 0.5, 0.3799], ["Si", 0.6667, 0.8333, 0.3799], ["Si", 0.5, 1.0, 0.3799], ["Si", 0.6667, 0.3333, 0.3799], ["Si", 0.8333, 0.6667, 0.3799], ["Si", 0.8333, 0.1667, 0.3799], ["C", 0.1667, 0.6667, 0.3661], ["C", 0.3333, 0.0, 0.3661], ["C", 0.1667, 0.1667, 0.3661], ["C", 0.3333, 0.5, 0.3661], ["C", 0.5, 0.8333, 0.3661], ["C", 0.5, 0.3333, 0.3661], ["C", 0.6667, 0.6667, 0.3661], ["C", 0.8333, 0.0, 0.3661], ["C", 0.6667, 0.1667, 0.3661], ["C", 0.8333, 0.5, 0.3661], ["C", 0.0, 0.8333, 0.3661], ["C", 0.0, 0.3333, 0.3661], ["H", 0.1667, 0.6667, 0.3426], ["H", 0.3333, 0.0, 0.3426], ["H", 0.1667, 0.1667, 0.3426], ["H", 0.3333, 0.5, 0.3426], ["H", 0.5, 0.8333, 0.3426], ["H", 0.5, 0.3333, 0.3426], ["H", 0.6667, 0.6667, 0.3426], ["H", 0.8333, 0.0, 0.3426], ["H", 0.6667, 0.1667, 0.3426], ["H", 0.8333, 0.5, 0.3426], ["H", 0.0, 0.8333, 0.3426], ["H", 0.0, 0.3333, 0.3426], ["Si", 0.9966, 0.5004, 0.006], ["Si", 0.1627, 0.8356, 0.9987], ["Si", 0.0004, 0.999, 0.9995], ["Si", 0.1691, 0.3332, 0.9998], ["Si", 0.3383, 0.6697, 0.9999], ["Si", 0.3344, 0.1687, 0.9999], ["Si", 0.4963, 0.4945, 0.998], ["Si", 0.6667, 0.8344, 0.001], ["Si", 0.5017, 0.0017, 0.0013], ["Si", 0.6719, 0.337, 0.9989], ["Si", 0.8354, 0.6696, 0.9997], ["Si", 0.8312, 0.17, 0.9987], ["C", 0.1677, 0.6687, 0.0118], ["C", 0.3319, 0.9998, 0.0126], ["C", 0.1656, 0.1659, 0.0139], ["C", 0.3338, 0.5015, 0.0133], ["C", 0.5005, 0.8342, 0.0155], ["C", 0.5018, 0.3339, 0.0134], ["C", 0.6647, 0.6641, 0.012], ["C", 0.8351, 0.0033, 0.0125], ["C", 0.6669, 0.1676, 0.0143], ["C", 0.8343, 0.5056, 0.0152], ["C", 0.9999, 0.8345, 0.0147], ["C", 0.0015, 0.3346, 0.0131], ["Si", 0.1669, 0.6674, 0.0553], ["Si", 0.3327, 0.0004, 0.0547], ["Si", 0.1664, 0.1661, 0.055], ["Si", 0.3342, 0.5003, 0.0548], ["Si", 0.5004, 0.8333, 0.0558], ["Si", 0.5004, 0.3333, 0.0546], ["Si", 0.6658, 0.6654, 0.0544], ["Si", 0.8335, 0.0007, 0.0546], ["Si", 0.6663, 0.1663, 0.055], ["Si", 0.8332, 0.5014, 0.0561], ["Si", 0.0001, 0.8338, 0.0553], ["Si", 0.0001, 0.333, 0.0555], ["C", 0.1667, 0.5, 0.0689], ["C", 0.3333, 0.8333, 0.0689], ["C", 0.1667, 1.0, 0.0689], ["C", 0.3333, 0.3333, 0.0689], ["C", 0.5, 0.6667, 0.0689], ["C", 0.5, 0.1667, 0.0689], ["C", 0.6667, 0.5, 0.0689], ["C", 0.8333, 0.8333, 0.0689], ["C", 0.6667, 1.0, 0.0689], ["C", 0.8333, 0.3333, 0.0689], ["C", 0.0, 0.6667, 0.0689], ["C", 0.0, 0.1667, 0.0689], ["Si", 0.1667, 0.5, 0.1104], ["Si", 0.3333, 0.8333, 0.1104], ["Si", 0.1667, 1.0, 0.1104], ["Si", 0.3333, 0.3333, 0.1104], ["Si", 0.5, 0.6667, 0.1104], ["Si", 0.5, 0.1667, 0.1104], ["Si", 0.6667, 0.5, 0.1104], ["Si", 0.8333, 0.8333, 0.1104], ["Si", 0.6667, 1.0, 0.1104], ["Si", 0.8333, 0.3333, 0.1104], ["Si", 0.0, 0.6667, 0.1104], ["Si", 0.0, 0.1667, 0.1104], ["C", 0.1667, 0.6667, 0.1242], ["C", 0.3333, 0.0, 0.1242], ["C", 0.1667, 0.1667, 0.1242], ["C", 0.3333, 0.5, 0.1242], ["C", 0.5, 0.8333, 0.1242], ["C", 0.5, 0.3333, 0.1242], ["C", 0.6667, 0.6667, 0.1242], ["C", 0.8333, 0.0, 0.1242], ["C", 0.6667, 0.1667, 0.1242], ["C", 0.8333, 0.5, 0.1242], ["C", 0.0, 0.8333, 0.1242], ["C", 0.0, 0.3333, 0.1242], ["Si", 0.1667, 0.6667, 0.1656], ["Si", 0.3333, 0.0, 0.1656], ["Si", 0.1667, 0.1667, 0.1656], ["Si", 0.3333, 0.5, 0.1656], ["Si", 0.5, 0.8333, 0.1656], ["Si", 0.5, 0.3333, 0.1656], ["Si", 0.6667, 0.6667, 0.1656], ["Si", 0.8333, 0.0, 0.1656], ["Si", 0.6667, 0.1667, 0.1656], ["Si", 0.8333, 0.5, 0.1656], ["Si", 0.0, 0.8333, 0.1656], ["Si", 0.0, 0.3333, 0.1656], ["C", 1.0, 0.5, 0.1792], ["C", 0.1667, 0.8333, 0.1792], ["C", 0.0, 0.0, 0.1792], ["C", 0.1667, 0.3333, 0.1792], ["C", 0.3333, 0.6667, 0.1792], ["C", 0.3333, 0.1667, 0.1792], ["C", 0.5, 0.5, 0.1792], ["C", 0.6667, 0.8333, 0.1792], ["C", 0.5, 1.0, 0.1792], ["C", 0.6667, 0.3333, 0.1792], ["C", 0.8333, 0.6667, 0.1792], ["C", 0.8333, 0.1667, 0.1792], ["Si", 1.0, 0.5, 0.2207], ["Si", 0.1667, 0.8333, 0.2207], ["Si", 0.0, 0.0, 0.2207], ["Si", 0.1667, 0.3333, 0.2207], ["Si", 0.3333, 0.6667, 0.2207], ["Si", 0.3333, 0.1667, 0.2207], ["Si", 0.5, 0.5, 0.2207], ["Si", 0.6667, 0.8333, 0.2207], ["Si", 0.5, 1.0, 0.2207], ["Si", 0.6667, 0.3333, 0.2207], ["Si", 0.8333, 0.6667, 0.2207], ["Si", 0.8333, 0.1667, 0.2207], ["C", 0.1667, 0.6667, 0.2346], ["C", 0.3333, 0.0, 0.2346], ["C", 0.1667, 0.1667, 0.2346], ["C", 0.3333, 0.5, 0.2346], ["C", 0.5, 0.8333, 0.2346], ["C", 0.5, 0.3333, 0.2346], ["C", 0.6667, 0.6667, 0.2346], ["C", 0.8333, 0.0, 0.2346], ["C", 0.6667, 0.1667, 0.2346], ["C", 0.8333, 0.5, 0.2346], ["C", 0.0, 0.8333, 0.2346], ["C", 0.0, 0.3333, 0.2346], ["H", 0.1667, 0.6667, 0.258], ["H", 0.3333, 0.0, 0.258], ["H", 0.1667, 0.1667, 0.258], ["H", 0.3333, 0.5, 0.258], ["H", 0.5, 0.8333, 0.258], ["H", 0.5, 0.3333, 0.258], ["H", 0.6667, 0.6667, 0.258], ["H", 0.8333, 0.0, 0.258], ["H", 0.6667, 0.1667, 0.258], ["H", 0.8333, 0.5, 0.258], ["H", 0.0, 0.8333, 0.258], ["H", 0.0, 0.3333, 0.258], ["Si", 0.3209, 0.318, 0.9493], ["Si", 0.6305, 0.1816, 0.83], ["N", 0.0992, 0.3222, 0.8035], ["N", 0.846, 0.8608, 0.6788], ["Si", 0.9946, 0.8315, 0.949], ["Si", 0.7972, 0.2149, 0.7356], ["O", 0.7722, 0.8169, 0.7711], ["N", 0.6974, 0.3118, 0.7321], ["O", 0.7481, 0.0356, 0.8841], ["Si", 0.7519, 0.4953, 0.7267], ["N", 0.6918, 0.5618, 0.8021], ["Si", 0.8013, 0.3077, 0.9446], ["O", 0.4817, 0.0569, 0.8162], ["N", 0.175, 0.5677, 0.8845], ["N", 0.7526, 0.8019, 0.8824], ["O", 0.148, 0.5805, 0.7177], ["O", 0.9941, 0.8207, 0.7908], ["O", 0.3626, 0.6967, 0.9641], ["Si", 0.2166, 0.1984, 0.6616], ["O", 0.8912, 0.3339, 0.8758], ["Si", 0.8081, 0.5028, 0.8137], ["O", 0.982, 0.8897, 0.7313], ["O", 0.994, 0.8747, 0.8519], ["O", 0.181, 0.2736, 0.743], ["O", 0.8856, 0.2334, 0.7048], ["N", 0.713, 0.5427, 0.6923], ["O", 0.9338, 0.6318, 0.8332], ["O", 0.2843, 0.5504, 0.6776], ["O", 0.682, 0.0407, 0.7401], ["Si", 0.6954, 0.7075, 0.6924], ["O", 0.2983, 0.3159, 0.6876], ["O", 0.3708, 0.8206, 0.8531], ["O", 0.0351, 0.5491, 0.6383], ["N", 0.4249, 0.8055, 0.7156], ["Si", 0.0339, 0.8024, 0.8245], ["O", 0.9514, 0.4401, 0.9293], ["N", 0.7116, 0.364, 0.9643], ["O", 0.3813, 0.3603, 0.8156], ["O", 0.7929, 0.347, 0.6693], ["Si", 0.7442, 0.1878, 0.8859], ["O", 0.6662, 0.7957, 0.7192], ["O", 0.6051, 0.7576, 0.8273], ["Si", 0.6118, 0.9138, 0.7151], ["O", 0.4974, 0.6159, 0.7801], ["O", 0.6489, 0.8369, 0.9654], ["Si", 0.1526, 0.2363, 0.8929], ["O", 0.6109, 0.1485, 0.8646], ["O", 0.9829, 0.9903, 0.6329], ["O", 0.328, 0.1818, 0.9642], ["O", 0.4376, 0.06, 0.7348], ["Si", 0.3139, 0.6198, 0.7103], ["Si", 0.4091, 0.0784, 0.6611], ["Si", 0.9455, 0.8984, 0.7662], ["O", 0.3735, 0.5246, 0.727], ["O", 0.4913, 0.0289, 0.6374], ["Si", 0.0306, 0.428, 0.899], ["O", 0.1846, 0.3268, 0.9643], ["O", 0.7011, 0.2033, 0.9183], ["O", 0.1656, 0.2865, 0.6386], ["O", 0.1917, 0.8249, 0.7353], ["Si", 0.2431, 0.3768, 0.828], ["N", 0.6534, 0.3492, 0.8267], ["O", 0.4646, 0.4652, 0.9621], ["Si", 0.945, 0.8922, 0.8844], ["O", 0.7826, 0.1936, 0.8175], ["N", 0.8402, 0.1314, 0.6436], ["Si", 0.0043, 0.8947, 0.6954], ["O", 0.5379, 0.8646, 0.9188], ["O", 0.4953, 0.7071, 0.8777], ["O", 0.6717, 0.5643, 0.7453], ["O", 0.6567, 0.0218, 0.6854], ["O", 0.4391, 0.3075, 0.7322], ["N", 0.8482, 0.6329, 0.6397], ["Si", 0.3434, 0.9092, 0.7177], ["Si", 0.7418, 0.4681, 0.66], ["O", 0.0434, 0.0639, 0.8907], ["Si", 0.8358, 0.9611, 0.6502], ["Si", 0.3168, 0.6587, 0.8649], ["Si", 0.3612, 0.8845, 0.8202], ["O", 0.1183, 0.0571, 0.6835], ["O", 0.555, 0.6699, 0.6739], ["Si", 0.6425, 0.8706, 0.8932], ["O", 0.502, 0.9821, 0.9657], ["N", 0.9221, 0.258, 0.7627], ["Si", 0.6608, 0.6452, 0.7742], ["O", 0.5104, 0.2063, 0.6849], ["O", 0.1515, 0.8282, 0.6343], ["O", 0.9208, 0.5831, 0.7365], ["O", 0.295, 0.2879, 0.9144], ["O", 0.1383, 0.8316, 0.9628], ["N", 0.318, 0.1462, 0.6407], ["O", 0.2051, 0.8748, 0.8232], ["Si", 0.4125, 0.5896, 0.6546], ["O", 0.6873, 0.8473, 0.6335], ["O", 0.6319, 0.3663, 0.6344], ["Si", 0.554, 0.4339, 0.8243], ["Si", 0.5182, 0.2197, 0.7209], ["Si", 0.0234, 0.6905, 0.6515], ["Si", 0.5088, 0.8436, 0.953], ["Si", 0.4618, 0.7014, 0.805], ["O", 0.8413, 0.1956, 0.9636], ["Si", 0.7906, 0.1906, 0.6744], ["O", 0.9074, 0.4528, 0.7958], ["O", 0.8555, 0.6913, 0.9641], ["O", 0.0177, 0.0643, 0.776], ["Si", 0.0706, 0.6778, 0.7193], ["O", 0.5706, 0.5203, 0.8555], ["O", 0.3737, 0.6843, 0.6328], ["Si", 0.0656, 0.2303, 0.7691], ["O", 0.4543, 0.486, 0.6353], ["O", 0.9814, 0.8249, 0.9137], ["N", 0.3848, 0.7896, 0.7945], ["O", 0.0622, 0.2986, 0.9083], ["Si", 0.3222, 0.3546, 0.7222], ["O", 0.9987, 0.9759, 0.9635], ["O", 0.2042, 0.301, 0.8598], ["N", 0.0333, 0.744, 0.6876], ["Si", 0.9235, 0.3099, 0.7982], ["O", 0.3275, 0.562, 0.8336], ["O", 0.3198, 0.9465, 0.684], ["Si", 0.6203, 0.6881, 0.8579]]}, "definitions": "The barrier for holes is the channel's valence edge less the insulator's, and that for electrons is the insulator's conduction edge less the channel's. By our own rule, the glass's valence edge passes over one filled level for every 20 anions, which in oxides usually puts it 0.2 to 0.7 eV under the highest, and with nitrogen can put it further. Its conduction edge passes over up to as many empty levels that are spread over fewer than ten atoms.", "run_times": ["r²SCAN and HSE06 on the channel's crystal (8 atoms): 8 s on 16 vCPUs (Intel Xeon).", "melt, quench and vibrations of the glass with PET-MAD, 6 runs (121 atoms): 1,526 to 1,768 s each on 4 vCPUs (Intel Xeon).", "r²SCAN relaxation of the glass in the DFT code, 6 runs (121 atoms): 119 to 493 s each on 16 vCPUs (AMD EPYC, Intel Xeon).", "levels of the glass in the DFT code, once with HSE06 and twice with dielectric-dependent PBE0, 6 runs (121 atoms): 172 to 542 s each on 16 vCPUs (AMD EPYC, Intel Xeon).", "melt and quench of the insulator on the channel with PET-MAD, 10 runs (289 atoms): 867 to 2,066 s each on 16 vCPUs (AMD EPYC, Intel Xeon).", "r²SCAN relaxation of the stack in the DFT code, 10 runs (385 atoms): 132 to 628 s each on 16 vCPUs (AMD EPYC, Intel Xeon)."]}